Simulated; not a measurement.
{"film": "amorphous In–Ga–Zn oxide (In:Ga:Zn = 2:1:1)", "defect": "one H in an oxygen vacancy", "method": "Plane-wave PAW DFT in VASP 6.6.1, with the potentials In_d, Ga_d_GW, Zn, O and H, at 450 eV, in a periodic amorphous cell of about 72 metal atoms, made self-consistent at the one k-point (¼, ¼, ¼). Each run begins with a rough one in PBEsol, which in a charged cell gives a BRMIX warning, as it starts from neutral atoms. Every run is a single point at a structure that r²SCAN relaxed in our DFT code, in a cell that a learned potential had quenched. A defect's structure is a minimum from a search about one site. It needn't be the lowest there, nor its charge the stable one. The cell has one defect for about 100 O, and a uniform background cancels any charge. Its O are matched to the perfect film's by the least movement, which also names any vacant site, and a distance from the defect is from the nearest of that site and its H. r²SCAN and LAK are meta-GGAs, and HSE06 is a screened hybrid. A quadrupole coupling, as NMR sees it, is C_Q = eQV_zz/h, where V_zz is the largest principal value in size of the electric field gradient at the nucleus, with the atoms at rest and no spin. η is that tensor's asymmetry, from 0 to 1, and near 1 the sign of C_Q means little. Q is 2.85783 for ²H, −25.58 for ¹⁷O, 772 for ¹¹⁵In, 107 for ⁷¹Ga and 122 for ⁶⁷Zn, in mb (Pyykkö, Mol. Phys. 116, 1328, 2018), the last good to 8%. The cores are frozen, so their polarisation is left out. The atoms described are any H, any hydroxyl's O, the nearest metal to any H on metal and, where electrons are trapped, the nearby metal or pair of metals whose spheres gain most s electrons in r²SCAN. Beside an H, those must also match the metals that hold the electrons in our DFT code. If that leaves no O or no metal, the most changed one is added, which is that within 4 Å whose 1s level the defect moves most, up or down. In, Ga and Zn count as bonded to O within 2.65, 2.35 and 2.5 Å, and to H within 2.45, 2.2 and 2.25, and H to O within 1.3.", "film's_making": "The film is modelled by 8 cubic, periodic and stoichiometric cells of 171 atoms, with no surface and no hydrogen of their own. A learned potential cooled each from a melt, at 10 K/ps from 1,900 to 700 K, at no pressure. r²SCAN relaxed the cells to zero pressure, though a cube keeps a shear stress of about 1 GPa, and aged them: it put a vacancy (neutral, and +2) or a proton at each O, or a hydride beside each metal atom, relaxed, undid that and relaxed again, and kept any form that was over 0.04 eV lower with no O–O or metal–metal bond. A wider search can still find lower ones. A sputtered or ALD film isn't made so, and its structure may differ.", "known_errors": "Against PySCF's r²SCAN with all electrons in 11 small molecules, the gradients at In, Ga and Zn were on average 10 to 12% too small with the usual potentials, and 2 to 4% with semicore ones, which free the next s and p shells. With either they were about 4% too small at O, and 3% too large at H. In four cells of amorphous InGaZnO₄, semicore potentials raised In's by 10%, Ga's by 9% and Zn's by 4%. No value here is corrected for that. In five defects' cells with the usual potentials, a cutoff of 600 eV or four k-points moved an element's in r²SCAN by under 1% on average. No larger cell was tried, and no second code has repeated a film.", "lab_check": "Against seven measured couplings of Zn, Ga and O in crystalline oxides and hydroxides, r²SCAN's median miss was 20%, which misses our bar of 15%, LAK's 20% and HSE06's 18%. r²SCAN's were 20 to 26% too small at three Ga, 43% at the one Zn, and up to 17% too large at three O. With semicore potentials, which we tried afterwards, its median miss was 18%. We found none at In or H, or in a film.", "series": "Quadrupole couplings: single H atoms in oxygen vacancies in amorphous In–Ga–Zn oxide (In:Ga:Zn = 2:1:1)", "cell": {"name": "cell 8, site 152", "atoms_with_no_defect": "In36 Ga18 Zn18 O99", "side_Å": 12.94, "film's_density_g/cm³": 6.1}, "charge": "−1", "hydrogen_is": "H on metal", "metals_about_the_vacant_site_in_the_perfect_film": "In3Zn", "atoms_within_4_Å_of_the_defect_or_described_below,_by_their_numbers_in_this_cell,_xyz_in_Å": "the vacant site: 0.20 0.67 -1.04; H 170: 0.00 0.00 0.00; In 20: 1.57 -0.53 -1.23; In 33: 0.36 1.63 0.85; Zn 61: -1.46 1.74 -1.98; O 154: -0.38 2.80 -0.77; In 19: 1.61 2.12 -2.08; Ga 44: -0.53 -2.45 0.26; O 157: -1.76 1.09 1.54; O 132: 1.29 -2.27 0.08; O 139: -1.80 -1.76 -0.92; O 108: 2.67 0.14 0.60; O 117: -0.47 -1.89 2.11; O 73: 0.81 0.67 2.69; O 159: -0.03 2.43 -3.40; In 22: 1.91 -1.26 1.91; O 167: -1.77 0.25 -3.31; O 113: 0.38 -1.98 -2.51; Zn 63: -1.96 -0.65 2.33; O 153: 2.27 2.64 0.19; Ga 41: -1.42 -1.51 -2.80; Zn 60: -0.22 0.97 -4.57; O 165: -3.21 2.24 -1.32; O 107: -0.31 3.35 1.95; Zn 69: -1.06 1.79 3.33", "about_this_form": ["In r²SCAN this form's highest filled level lies over the conduction edge or within 0.3 eV of it, so in a larger cell the band may take its electrons.", "Its H is bonded as at charge +1, and metals nearby trap the two further electrons. Except in Ga-rich films with no In, such forms nearly always lie over their site's form at +1 in HSE06, even with the Fermi level at the conduction edge."], "nuclei": [{"nucleus": "²H of atom 170", "is": "an H on metal", "neighbours_(and_how_many_O_each_metal_has)": "In at 1.87 Å (5 O), In at 2.06 Å (4 O); nearest O at 2.58 and 2.61 Å", "C_Q_MHz": {"r²SCAN": 0.038, "LAK": 0.039, "HSE06": 0.039}, "η": {"r²SCAN": 0.46, "LAK": 0.47, "HSE06": 0.47}}, {"nucleus": "¹⁷O of atom 154", "is": "the most changed O within 4 Å", "neighbours_(and_how_many_O_each_metal_has)": "Zn at 1.93 Å (4 O), In at 2.14 Å (5 O), In at 2.16 Å (6 O), In at 2.47 Å (5 O)", "from_the_defect_Å": 2.23, "in_the_perfect_film": "In at 2.04 Å (6 O), Zn at 2.09 Å (5 O), In at 2.23 Å (6 O), In at 2.26 Å (7 O)", "moved_from_there_Å": 0.31, "in_the_perfect_film_in_r²SCAN": {"C_Q_MHz": -3.54, "η": 0.07}, "C_Q_MHz": {"r²SCAN": -3.46, "LAK": -3.29, "HSE06": -3.62}, "η": {"r²SCAN": 0.8, "LAK": 0.77, "HSE06": 0.8}}, {"nucleus": "¹¹⁵In of atom 33", "is": "the nearest metal to an H on metal", "neighbours": "O at 2.12, 2.14, 2.15, 2.26 and 2.29 Å; H at 1.87 Å; nearest metal Zn at 2.86 Å", "from_the_defect_Å": 1.87, "in_the_perfect_film": "O at 2.13, 2.15, 2.15, 2.23, 2.26, 2.26 and 2.62 Å; nearest metal Zn at 2.84 Å", "moved_from_there_Å": 0.08, "in_the_perfect_film_in_r²SCAN": {"C_Q_MHz": -166, "η": 0.64}, "C_Q_MHz": {"r²SCAN": 211, "LAK": 210, "HSE06": 220}, "η": {"r²SCAN": 0.23, "LAK": 0.23, "HSE06": 0.22}}, {"nucleus": "¹¹⁵In of atom 19", "is": "a metal with a share of the trapped electrons", "neighbours": "O at 2.11, 2.13, 2.26, 2.42 and 2.47 Å; nearest metal In at 2.79 Å", "from_the_defect_Å": 2.28, "in_the_perfect_film": "O at 2.08, 2.08, 2.12, 2.23, 2.24 and 2.28 Å; nearest metal Zn at 2.94 Å", "moved_from_there_Å": 0.41, "s_electrons_gained_in_r²SCAN": 0.13, "in_the_perfect_film_in_r²SCAN": {"C_Q_MHz": 106, "η": 0.62}, "C_Q_MHz": {"r²SCAN": -333, "LAK": -351, "HSE06": -353}, "η": {"r²SCAN": 0.83, "LAK": 0.78, "HSE06": 0.82}}, {"nucleus": "¹¹⁵In of atom 20", "is": "a metal with a share of the trapped electrons", "neighbours": "O at 2.19, 2.22, 2.23 and 2.27 Å; H at 2.06 Å; nearest metal In at 2.79 Å", "from_the_defect_Å": 1.83, "in_the_perfect_film": "O at 2.07, 2.15, 2.15, 2.17, 2.20 and 2.23 Å; nearest metal Zn at 2.86 Å", "moved_from_there_Å": 0.23, "s_electrons_gained_in_r²SCAN": 0.12, "in_the_perfect_film_in_r²SCAN": {"C_Q_MHz": -150, "η": 0.74}, "C_Q_MHz": {"r²SCAN": -263, "LAK": -284, "HSE06": -280}, "η": {"r²SCAN": 0.43, "LAK": 0.4, "HSE06": 0.42}}], "other_atoms_within_4_Å": {"columns": "the atom (and its neighbours), its distance from the defect in Å, C_Q in MHz in the perfect film in r²SCAN, the same here in r²SCAN, LAK and HSE06, and η here in r²SCAN", "rows": ["Zn 61 (4 O, was 5 O) 2.19 29.7 43.6 44.4 43.7 0.13", "Ga 44 (4 O) 2.52 17.9 16.6 16.7 17.3 0.36", "O 157 (In2Zn2) 2.58 2.34 -2.70 -2.56 -2.84 0.84", "O 132 (In3Ga) 2.61 -2.05 -1.96 -1.89 -2.02 0.71", "O 139 (InGa2) 2.68 5.75 5.55 5.22 5.77 0.82", "O 108 (In2Ga, was In3Ga) 2.74 -3.90 4.77 4.48 4.89 0.64", "O 117 (In2GaZn) 2.87 -3.52 -3.50 -3.36 -3.64 0.66", "O 73 (In2GaZn) 2.89 -3.15 2.95 2.74 3.16 0.88", "O 159 (InGaZn2) 2.96 3.43 -2.80 -2.68 -2.87 0.79", "In 22 (7 O) 2.98 -255 -239 -238 -252 0.95", "O 167 (InGaZn2) 3.03 3.88 4.45 4.31 4.57 0.47", "O 113 (InGaZn2) 3.04 4.00 3.94 3.76 4.03 0.35", "Zn 63 (4 O) 3.11 -10.6 -13.4 -13.5 -13.8 0.77", "O 153 (In3Ga) 3.12 1.91 2.19 1.98 2.36 0.76", "Ga 41 (4 O) 3.23 -16.3 13.8 13.9 14.1 0.89", "Zn 60 (5 O, was 4 O) 3.57 -30.2 -30.2 -30.6 -31.6 0.44", "O 165 (InGaZn) 3.76 5.11 4.80 4.49 5.03 0.93", "O 107 (In3Zn) 3.88 2.88 3.38 3.09 3.60 0.14", "Zn 69 (6 O) 3.93 8.2 -13.1 -13.5 -13.5 0.93"]}, "run_times": ["r²SCAN ground state, with core levels and field gradients, in VASP, 2 runs (171 atoms): 930 to 1,074 s each on 16 vCPUs (AMD EPYC, Intel Xeon).", "LAK ground state, with core levels and field gradients, in VASP (171 atoms): 831 s on 16 vCPUs (AMD EPYC).", "HSE06 ground state, with core levels and field gradients, in VASP (171 atoms): 2,364 s on 16 vCPUs (AMD EPYC)."]}